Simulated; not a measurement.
{"series": "Interstitial H, in a stack of monoclinic HfO₂(001) between TiN(111) electrodes, by its depth", "what_changes": "its depth", "about": "These values are gathered from the members' own records, and the series may have further members that aren't given here. A pair of members is compared in the methods that have both. The methods disagree on it if two put it in opposite orders, each by more than any stated margin, and it's otherwise too close to tell if one is within that margin. Signs are counted likewise. A percentage is null where the mean size is within the margin. Agreement between methods doesn't show that they're right.", "quantities": [{"quantity": "the formation energy at the electrode's Fermi level, with atoms from their elements, in eV", "methods_and_checks": ["Plane-wave PAW DFT, with waves that fade out about a cutoff of 510 eV and end at 561, a shifted 2×2×1 k-mesh and 0.2 eV of Gaussian smearing, extrapolated to none. The meta-GGA r²SCAN relaxed all the atoms, and so did the screened hybrid HSE06 for a defect that was put over 3.5 Å into the oxide. The other values, with the meta-GGA LAK's and the GGA PBEsol's, are single points on r²SCAN's structures. Each functional's last run had a search for lower electronic states, and a free spin unless a note says otherwise. A hybrid gives the oxide the widest gap of these, and is the least suited to the metal. Against 10 measured barriers for electrons, in stacks with stoichiometric interfaces, HSE06 was 1.34 eV off on average (42% of their size), mostly too low. That failed our check, as it did no better between like cases than predicting no change. Against 8 measured barriers for electrons, in stacks with oxidised interfaces, HSE06 was 0.80 eV off on average (25% of their size), mostly too low. That failed our check, as it did no better between like cases than predicting no change. A defect's shift of the barrier had the measured sign in 9 of 9 cases in HSE06, as a median over sites, though 7 of those medians were under 0.1 eV. No formation energy or size of a shift was checked. The cell is neutral, so any charge on the defect comes from the electrodes, whose Fermi level sets it. Every value is for this cell's 6.3 × 10¹³ defects per cm², with no correction to a lone defect. Inside the oxide that density favours smaller charges, lowers a positive defect's levels and raises a negative one's. No value has vibrations or temperature."], "members": [{"member": "2.8 Å inside the electrode from interface 1", "note": "In PBEsol the oxide's inner atoms hold a little charge at the Fermi level, in the tails of the electrode's states or in states of their own.", "LAK": 2.35, "r²SCAN": 2.28, "PBEsol": 2.07}, {"member": "0.9 Å from the electrode's outer plane at interface 1", "note": "In PBEsol the oxide's inner atoms hold a little charge at the Fermi level, in the tails of the electrode's states or in states of their own.", "LAK": -0.63, "r²SCAN": -0.67, "PBEsol": -0.74}, {"member": "8.2 Å from the electrode's outer plane at interface 1, in the monoclinic HfO₂", "LAK": 0.62, "r²SCAN": 0.54}], "agreement": {"margin": 0.05, "all methods": {"on_each_member's_sign": {"agree": 3, "disagree": 0}, "on_each_pair's_order": {"agree": 3, "disagree": 0}}, "r²SCAN against LAK": {"on_each_member's_sign": {"agree": 3, "disagree": 0}, "on_each_pair's_order": {"agree": 3, "disagree": 0}, "mean_difference": -0.0633, "mean_absolute_difference_as_percent_of_the_mean_size": 5.3, "mean_absolute_difference_in_changes_between_members_as_percent_of_their_mean_size": 1.3}, "PBEsol against LAK": {"on_each_member's_sign": {"agree": 2, "disagree": 0}, "on_each_pair's_order": {"agree": 1, "disagree": 0}, "mean_difference": -0.195, "mean_absolute_difference_as_percent_of_the_mean_size": 13.1, "mean_absolute_difference_in_changes_between_members_as_percent_of_their_mean_size": 5.7}}}, {"quantity": "the shift of the electron barrier at the nearer interface, in eV", "methods_and_checks": ["Plane-wave PAW DFT, with waves that fade out about a cutoff of 510 eV and end at 561, a shifted 2×2×1 k-mesh and 0.2 eV of Gaussian smearing, extrapolated to none. The meta-GGA r²SCAN relaxed all the atoms, and so did the screened hybrid HSE06 for a defect that was put over 3.5 Å into the oxide. The other values, with the meta-GGA LAK's and the GGA PBEsol's, are single points on r²SCAN's structures. Each functional's last run had a search for lower electronic states, and a free spin unless a note says otherwise. A hybrid gives the oxide the widest gap of these, and is the least suited to the metal. Against 10 measured barriers for electrons, in stacks with stoichiometric interfaces, HSE06 was 1.34 eV off on average (42% of their size), mostly too low. That failed our check, as it did no better between like cases than predicting no change. Against 8 measured barriers for electrons, in stacks with oxidised interfaces, HSE06 was 0.80 eV off on average (25% of their size), mostly too low. That failed our check, as it did no better between like cases than predicting no change. A defect's shift of the barrier had the measured sign in 9 of 9 cases in HSE06, as a median over sites, though 7 of those medians were under 0.1 eV. No formation energy or size of a shift was checked. The cell is neutral, so any charge on the defect comes from the electrodes, whose Fermi level sets it. Every value is for this cell's 6.3 × 10¹³ defects per cm², with no correction to a lone defect. Inside the oxide that density favours smaller charges, lowers a positive defect's levels and raises a negative one's. No value has vibrations or temperature."], "members": [{"member": "2.8 Å inside the electrode from interface 1", "note": "In PBEsol the oxide's inner atoms hold a little charge at the Fermi level, in the tails of the electrode's states or in states of their own.", "LAK": 0.03, "r²SCAN": 0.02, "PBEsol": 0.02}, {"member": "0.9 Å from the electrode's outer plane at interface 1", "note": "In PBEsol the oxide's inner atoms hold a little charge at the Fermi level, in the tails of the electrode's states or in states of their own.", "LAK": -0.01, "r²SCAN": -0.01, "PBEsol": -0.01}], "agreement": {"margin": 0.02, "all methods": {"on_each_member's_sign": {"agree": 0, "disagree": 0, "too_close_to_tell": 2}, "on_each_pair's_order": {"agree": 1, "disagree": 0}}, "r²SCAN against LAK": {"on_each_member's_sign": {"agree": 0, "disagree": 0, "too_close_to_tell": 2}, "on_each_pair's_order": {"agree": 1, "disagree": 0}, "mean_difference": -0.005, "mean_absolute_difference_as_percent_of_the_mean_size": null, "mean_absolute_difference_in_changes_between_members_as_percent_of_their_mean_size": 25.0}, "PBEsol against LAK": {"on_each_member's_sign": {"agree": 0, "disagree": 0, "too_close_to_tell": 2}, "on_each_pair's_order": {"agree": 1, "disagree": 0}, "mean_difference": -0.005, "mean_absolute_difference_as_percent_of_the_mean_size": null, "mean_absolute_difference_in_changes_between_members_as_percent_of_their_mean_size": 25.0}}}]}